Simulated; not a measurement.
{"formula": "CaGa2I8", "space_group": "C2/m", "property": "orbital make-up of the electronic states", "method": {"name": "r²SCAN+rVV10, with Löwdin's projections of the states", "program": "our DFT code", "known_error": "In our tests on 61 crystals, our DFT code and VASP agreed within 0.05 eV on a centre and 1 point on a share nine times in ten, but another choice of orbitals often changes a share by 10 to 60% of itself, and typically moves a centre by 0.1 eV, or by 0.3 for an early metal's d and 0.7 for a metal's p."}, "notes": ["Our DFT code projects the states on free atoms' orbitals, made orthogonal by Löwdin's method, and our own script averages over energy, so counts and shares are approximate.", "A shell's centre is the mean energy of the middle 80% of its filled states, over all its element's atoms, and its marks are the means around their 10% and 90% points. Its count includes its share of the bonds, so a formally empty shell has one too.", "Energies are from the valence-band top, and states are counted down to −17 eV. A shell may have gaps between its marks, so its centre is a mean and needn't be a level. Weight in a distant band can pull a mark far out, and the centre too.", "The shares of the highest filled and the lowest empty state are means over any states that are degenerate with them. Those within 0.3 eV can differ, since a flatter band nearby can outweigh that state.", "The rest of the states lies in shells that aren't named, such as most elements' outer s, or in no orbital, as between the atoms. Most metals' empty p shells aren't projected on, so their neighbours' counts and shares take in part of that weight.", "The empty d shell of Ca is projected on for the shares, and not for the counts.", "The d shell of Ca is wide enough to take in part of the neighbours' states, so its weight in the filled states can be too high.", "These states are calculated without spin–orbit coupling, which would split I 5p.", "The remaining notes are on the crystal's structure and ground state.", "The gap of a halide in r²SCAN+rVV10 is typically 25 to 35% too narrow, by our tests.", "With spin–orbit coupling a gap in r²SCAN+rVV10 is usually too narrow, so it needn't be nearer the real one than the gap without."], "values": {"filled_shells": {"Ga 4s": {"electrons_per_atom": 1.1, "centre_eV": -6.73, "lower_mark_eV": -12.3, "upper_mark_eV": -5.3}, "Ga 4p": {"electrons_per_atom": 1.8, "centre_eV": null, "lower_mark_eV": null, "upper_mark_eV": -1.8}, "I 5p": {"electrons_per_atom": 5.3, "centre_eV": -1.3, "lower_mark_eV": -3.2, "upper_mark_eV": -0.3}}, "shares_within_0.3_eV_of_the_valence_band_top_percent": {"I 5p": 98, "the rest": 1}, "shares_within_0.3_eV_of_the_conduction_band_bottom_percent": {"I 5p": 43, "Ga 4s": 40, "Ca 3d": 7, "Ga 4p": 1, "the rest": 9}, "shares_of_the_highest_filled_state_percent": {"I 5p": 99}, "shares_of_the_lowest_empty_state_percent": {"Ga 4s": 41, "I 5p": 40, "Ca 3d": 10, "the rest": 9}}, "structure": {"cell": {"a": 13.58, "b": 10.096, "c": 6.968, "beta": 97.17}, "sites": [["Ca", "2a", 0, 0, 0], ["Ga", "4i", 0.1998, 0, 0.6535], ["I", "4i", 0.1971, 0, 0.2828], ["I", "4i", 0.3803, 0, 0.7932], ["I", "8j", 0.1041, 0.2041, 0.7575]], "relaxed_in": "r²SCAN+rVV10", "starting_structure": "a calculated one from the Open Quantum Materials Database"}, "ground_state": {"method": "r²SCAN+rVV10", "program": "our DFT code", "energy_above_hull_meV_per_atom": 9, "magnetic_order": "none"}, "notes_on_the_results": {"notes": ["Part of Ga 4p lies far down, among the s bands, which pull its lower mark down to −11.7 eV, and can pull its centre too, which comes out at −4.96 eV, so neither is given as a value."]}, "run_times": {"this_property": ["Our DFT code, r²SCAN+rVV10 single point with density of states, 2 runs (11 atoms, 36 k-points, 392-point k-mesh for the density of states): 23 to 29 s each on 16 vCPUs (AMD EPYC).", "Of these, the runs added for the analysis of the shells (methods run: r²SCAN+rVV10) used 6.1 vCPU-minutes.", "Of these, the runs added for the analysis of the band edges (methods run: r²SCAN+rVV10) used 7.7 vCPU-minutes.", "A calculation may also rest on runs that weren't added for it."]}}